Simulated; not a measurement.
{"formula": "MoSeS", "space_group": "R3m", "property": "point defect", "of": {"defect": "Se on Mo's site"}, "method": {"name": "r²SCAN+rVV10 supercell at one k-point, searched from several starting structures in PBEsol, corrected for its size, and set against HSE06's band edges", "program": "VASP 6.6.1, with our DFT code for the band edges and the permittivity, and pydefect 0.10.1 for the correction", "known_error": "This sort of defect wasn't checked systematically, but donors' levels deeper than 0.1 eV were 0.4 eV from measured ones on average, and anion vacancies' 0.6 eV; formation energies were 0.5 eV off for Schottky and Frenkel pairs, nearly all in halides, and a like calculation of neutral oxygen vacancies was 0.8 eV off."}, "notes": ["Charges from +2 to −4 were calculated, in a supercell of 48 atoms whose images lie 9.8 Å apart. There, at one mean-value k-point, away from Γ, VASP relaxed 27 defect structures with PBEsol, and then, with r²SCAN+rVV10, the best at each charge that the defect held. A relaxation stops, often at its first step in the second functional, once it is predicted to gain under 4 meV more in the first or 8 meV in the second, and that gain is counted. One that runs out of steps may have up to 50 meV left. The size correction (after Kumagai and Oba) uses a static permittivity of 6.6 to 16.0 by axis.", "Only the nearest neighbours are listed, so longer bonds may be left out."], "caution": "Some of these results are doubtful; see the notes after them.", "values": {"host_band_gap_eV": 1.37, "stable_charges": [0, -1, -2], "transition_levels": [{"charges": "0/-1", "above_valence_band_eV": 0.59, "below_conduction_band_eV": 0.78}, {"charges": "-1/-2", "above_valence_band_eV": 1.1, "below_conduction_band_eV": 0.27}], "formation_energy_with_fermi_level_at_valence_band_top_eV": {"+1": 3.53, "0": 3.44, "-1": 4.03, "-2": 5.13, "-3": 6.84}, "formation_energy_with_fermi_level_in_mid_gap_eV": 3.34, "growth_for_these_energies": {"favours_the_defect": "most", "chemical_potentials_from_elements_at_0_K_eV": {"Se": 0.0, "Mo": -2.27}, "in_equilibrium_with": ["the phases into which the crystal would decompose, in its place", "elemental Se", "solid MoS₂ from the Materials Project"]}, "opposite_growth": {"chemical_potentials_from_elements_at_0_K_eV": {"Se": -1.13, "Mo": 0.0}, "in_equilibrium_with": ["the phases into which the crystal would decompose, in its place", "elemental Mo", "solid MoS₂ from the Materials Project"], "adds_to_formation_energy_eV": 3.4}, "unpaired_electrons": {"0": 0, "-1": 1, "-2": 0}, "capture_of_a_carrier": {"charge_before": 0, "captures": "electron", "zero_phonon_line_eV": 0.78, "relaxation_energy_eV": 0.04, "mean_phonon_energy_meV": null, "huang_rhys_factor": null, "classical_barrier_to_nonradiative_capture_eV": null, "emission_peak_if_radiative_eV": 0.74, "emission_width_at_300_K_eV": 0.11}}, "structure": {"cell": {"a": 3.24, "c": 19.014}, "sites": [["Mo", "3a", 0, 0, 0], ["Se", "3a", 0, 0, 0.4223], ["S", "3a", 0, 0, 0.2534]], "relaxed_in": "r²SCAN+rVV10", "starting_structure": "a calculated one from the Open Quantum Materials Database"}, "ground_state": {"method": "r²SCAN+rVV10", "program": "our DFT code", "energy_above_hull_meV_per_atom": 7, "magnetic_order": "none"}, "notes_on_the_results": {"notes": ["Aligned by the mean electrostatic potential, HSE06's valence-band top lies 0.24 eV below r²SCAN+rVV10's, and its conduction-band bottom 0.19 eV above r²SCAN+rVV10's, whose gap is 0.94 eV with the supercell's settings. Unless it is said below, a deep level stays put while those edges move, so its depth changes by that edge's shift.", "No positive state was found to be stable in the gap (though the crossing (+1/0) lies only 0.09 eV inside the valence band).", "At a charge of 0, it has 2 S at 2.41 Å, 2 Se at 2.52 Å and 2 Mo at 2.75 Å, where Mo had 3 S at 2.41 Å and 3 Se at 2.52 Å (of which 1 Se is now 3.10 Å away and 1 S is now 3.06 Å away), and lies 0.7 Å off the site. At a charge of −1, with one unpaired electron and 64% of the atoms' spin on two Mo, it has 2 S at 2.40 Å, 2 Se at 2.53 Å and 2 Mo at 2.75 Å, where Mo had 3 S at 2.41 Å and 3 Se at 2.52 Å (of which 1 Se is now 3.14 Å away and 1 S is now 3.04 Å away), and lies 0.7 Å off the site. At a charge of −2, it has 2 S at 2.39 Å, 2 Se at 2.54 Å and 2 Mo at 2.77 Å, where Mo had 3 S at 2.41 Å and 3 Se at 2.52 Å (of which 1 Se is now 3.12 Å away and 1 S is now 2.99 Å away), and lies 0.6 Å off the site.", "These energies put the crystal 7 meV per atom above its competing phases of other formulas, which is within the functional's error, so it is taken as level with them, which narrows the chemical potentials' range or fixes them.", "At a charge of 0 the defect can capture an electron from the conduction-band bottom, which frees 0.78 eV. The atoms then move, by 0.9 amu^½ Å in mass-weighted distance, and give 0.04 eV to phonons, so the emission peaks at 0.74 eV. They relax too little within the cell for the phonons' energy to be told from noise, but by a classical estimate the band is 0.11 eV wide at half its height at 300 K. As it came, that energy is 31 meV, for a Huang–Rhys factor of 1.4, which is only for information. The two states' parabolas cross 3.2 eV up, which is the classical barrier to capture without light. Any error in HSE06's gap passes into these energies. With so little relaxation the barrier can't be told from noise either. In our tests in GaN, this method's emission peaks were 0.15 to 0.9 eV too low.", "That near the conduction-band bottom, and at so high a charge, (−1/−2) may not lie in the gap at all, given the error of the correction for the cell's size. Not every starting structure settled in the search for a distortion that traps a hole at a charge of −2, so a lower state at a charge of −1 may have been missed.", "With the Fermi level at the valence-band top, the formation energy is 4.46 eV at a charge of +2 and 9.18 eV at −4. By these runs those charges are never stable, and in a larger cell the defect may not keep them.", "The remaining notes are on the crystal's structure and ground state.", "At its size, the gap in r²SCAN+rVV10 is typically 20 to 40% too narrow, by our tests, and can be under half the real one."]}, "run_times": {"this_property": ["Our DFT code, r²SCAN single point, 2 runs (3 atoms): 4 s (196 k-points) and 4 s (722 k-points) on 4 vCPUs (AMD EPYC).", "Our DFT code, r²SCAN single point with band energies, 3 runs (3 atoms): from 3 s (196 k-points, bands at 37 k-points) to 7 s (432 k-points, bands at 4 k-points) on 4 vCPUs (AMD EPYC), summing to 15 s.", "Our DFT code, HSE06 single point with band energies (3 atoms, 432 k-points, bands at 3 k-points): 31 s on 16 vCPUs (AMD EPYC).", "Our DFT code, r²SCAN DFPT Γ-point phonons, permittivity and Born charges with their ground state (3 atoms, 338 k-points, further k-points of its own for the field's response): 37 s on 4 vCPUs (AMD EPYC).", "pydefect, finite-size charge corrections, 29 runs: 2 to 4 s each on 4 vCPUs, summing to 85 s.", "Its runs, timed or not, include those on the perfect crystal, and any on an element, but not those behind its hull of competing phases."]}}